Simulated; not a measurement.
{"formula": "CaMnF6", "space_group": "R-3", "property": "lattice thermal conductivity", "of": {"temperature_K": 300}, "method": {"name": "the phonons' Boltzmann equation with three-phonon, four-phonon and isotope scattering but none by spins, and wave-like tunnelling between branches, on forces from r²SCAN+U", "program": "The DFT code, phono3py 4.13 and FourPhonon 1.3, with our own scripts for the force constants", "known_error": "In our test of r²SCAN near 300 K on 7 crystals with such strongly damped phonons, it was typically a factor of 1.4 from the measured value, and mostly too low. None of those was a metal or a magnet, or held hydrogen."}, "notes": ["The crystal is taken as perfectly ordered, and any mixing of its elements on one kind of site, as in a solid solution, would usually lower the conductivity, and greatly if their masses differ widely.", "The conductivity is a mean over directions, for the perfect lattice as it is at 0 K, whether or not that survives to this temperature.", "The force constants were fitted to the forces in 170 randomly displaced supercells, with Born charges found by perturbation theory with PBEsol+U, on the crystal as relaxed in that, with a U of 3.9 eV on Mn.", "The forces are those of the ferromagnetic state that was calculated, at 0 K. Heat that the spins carry is left out, and so is their scattering of phonons. That scattering would lower the lattice's part, above all where the spins are disordered. In our test at 300 K, MnF₂, MnO and MnTe, and NiO and Fe₂O₃ with a U, came out at 0.7 to 1.4 times their measured conductivities, but Cr₂O₃ at 3.4 times.", "The strongest bonds set the cubic forces' share, which says little of a loosely held atom.", "The carriers' medians are weighted by the heat that each mode carries, and that of the free path needn't be the product of the other two. These medians follow whichever modes still carry the heat, so more scattering can raise them.", "Branches are counted from the lowest at each wavevector.", "The phonons' mesh has 1,089 wavevectors, and a listed mode's share of the heat is that of all its equivalent wavevectors together. The modes nearest Γ also stand for the longer waves that the mesh misses, so their shares, and those of the lowest frequencies, depend on the mesh. The four-phonon rates are sampled at random, so the lifetime and share of a mode that is scattered mostly that way can be far off.", "Tunnelling between branches is in the conductivity, and is left out of the shares of the heat and of the medians.", "The heat capacity and the diffusivity too are the vibrations' alone.", "Wavevectors q are in the reciprocal axes of the conventional cell.", "The remaining notes are on the crystal's structure and ground state.", "In our tests on five chlorides and bromides, the gap in r²SCAN with a U was up to 1.5 eV too narrow. We have tested no fluoride, whose gap may be several eV too narrow.", "r²SCAN+U can choose the wrong magnetic order, or give one to a crystal that really has none."], "caution": "Some of these results are doubtful; see the notes after them.", "structure": {"cell": {"a": 5.196, "c": 14.225}, "sites": [["Ca", "3a", 0, 0, 0], ["Mn", "3b", 0, 0, 0.5], ["F", "18f", 0.01, 0.2883, 0.5738]], "relaxed_in": "r²SCAN+U (U = 1.7 eV on Mn)", "starting_structure": "a calculated one from the Materials Project"}, "values": {"conductivity_W_per_m_K": 1.6, "conductivity_by_axis_W_per_m_K": {"a": 1.4, "b": 1.4, "c": 2.0}, "isotopically_pure_conductivity_W_per_m_K": 1.6, "conductivity_in_100_nm_grains_W_per_m_K": 1.4, "conductivity_by_axis_within_one_100_nm_grain_W_per_m_K": {"a": 1.3, "b": 1.3, "c": 1.7}, "frequency_below_which_heat_is_carried_in_100_nm_grains_cm-1": {"50%": 45, "90%": 305}, "percent_of_heat_by_the_lowest_three_branches_in_100_nm_grains": 65, "lattice_thermal_diffusivity_mm2_per_s": 0.68, "isochoric_heat_capacity_MJ_per_m3_K": 2.42, "heat_carriers": {"median_free_path_nm": 8.4, "median_speed_km_per_s": 2.4, "median_lifetime_ps": 3.0, "percent_of_heat_capacity_that_carries_half_the_heat": 1.1}, "frequency_below_which_heat_is_carried_cm-1": {"50%": 38, "90%": 278}, "percent_of_heat_by_frequency_cm-1": {"0 to 50": 62, "50 to 100": 9, "100 to 150": 6, "150 to 200": 4, "200 to 250": 7, "250 to 300": 3, "300 to 350": 3, "350 to 400": 1, "over 400": 5}, "percent_of_heat_by_branch": {"1": 30, "2": 28, "3": 12, "4": 2, "5": 3, "6": 2, "7 to 24": 23}, "modes_that_carry_the_most_heat": [{"branch": 2, "at": "q = (1/11, 0, 0)", "equivalent_wavevectors": 6, "frequency_cm-1": 19, "speed_km_per_s": 4.0, "lifetime_ps": 18, "percent_of_heat": 7.5}, {"branch": 3, "at": "q = (1/11, 0, 0)", "equivalent_wavevectors": 6, "frequency_cm-1": 27, "speed_km_per_s": 4.6, "lifetime_ps": 9.3, "percent_of_heat": 5.1}, {"branch": 1, "at": "q = (1/11, 0, 0)", "equivalent_wavevectors": 6, "frequency_cm-1": 12, "speed_km_per_s": 3.2, "lifetime_ps": 18, "percent_of_heat": 4.7}, {"branch": 2, "at": "q = (0, 1/11, 1/3)", "equivalent_wavevectors": 6, "frequency_cm-1": 25, "speed_km_per_s": 3.7, "lifetime_ps": 9.7, "percent_of_heat": 3.5}, {"branch": 3, "at": "q = (0, 0, 1/3)", "equivalent_wavevectors": 2, "frequency_cm-1": 32, "speed_km_per_s": 3.9, "lifetime_ps": 16, "percent_of_heat": 3.0}, {"branch": 1, "at": "q = (0, 1/11, 1/3)", "equivalent_wavevectors": 6, "frequency_cm-1": 16, "speed_km_per_s": 2.4, "lifetime_ps": 13, "percent_of_heat": 1.9}, {"branch": 1, "at": "q = (1/11, 1/11, 0)", "equivalent_wavevectors": 6, "frequency_cm-1": 18, "speed_km_per_s": 2.5, "lifetime_ps": 12, "percent_of_heat": 1.6}, {"branch": 1, "at": "q = (2/11, −1/11, 1/3)", "equivalent_wavevectors": 6, "frequency_cm-1": 24, "speed_km_per_s": 2.9, "lifetime_ps": 8.8, "percent_of_heat": 1.5}], "heat_capacity_weighted_anharmonic_linewidth_percent_of_frequency": 5.9, "that_linewidth_without_four_phonon_scattering_percent": 3.3, "cubic_forces_at_classical_thermal_displacements_percent_of_harmonic": 18, "four_phonon_percent_of_heat_carrying_phonons_scattering": 38, "tunnelling_percent_of_conductivity": 22}, "ground_state": {"method": "r²SCAN+U", "program": "dft", "energy_above_hull_meV_per_atom": 0, "magnetic_order": "ferromagnetic", "kind_of_order_is_decided_in_this_method": false}, "notes_on_the_results": {"notes": ["The conductivity would be 64% higher without four-phonon scattering, and unchanged in the relaxation-time approximation.", "Our own correction for the longest sound waves, which phono3py's mesh samples poorly, gives 10% of the conductivity.", "The grains' walls are taken to scatter every phonon. The conductivity in grains includes 0.37 W/(m K) of tunnelling, which was calculated again with the walls' scattering added to the modes' widths. The values by axis within one grain include tunnelling.", "Tunnelling isn't calculated again for the mean values without four-phonon scattering and with one isotope of each element, but is held at 0.37 W/(m K).", "By the fitted force constants, the lowest optical mode at Γ is 107 cm⁻¹, with 100% of its kinetic energy on F; and the lowest mode of the waves that double the cell, at q = (0, 1/2, 1), is 41 cm⁻¹, moving the atoms mostly perpendicular to c, with 52% of its kinetic energy on F, 28% on Mn and 20% on Ca. A mode can be low because its atoms are heavy, so these shares needn't show which atom is held most loosely.", "At 300 K its phonons are strongly damped. Heat then also shifts their frequencies, which is left out, and can change the value by a third or more.", "A separate calculation of its harmonic spectrum, by frozen waves, found no imaginary mode at its own wavevectors.", "The remaining notes are on the crystal's structure and ground state.", "The magnetic order is undecided, since the lowest states are too close to rank with confidence.", "The gap depends on the order: in r²SCAN+U and on the same k-points, another state, with opposed spins and no net moment, has a gap that is 0.06 eV wider."]}, "run_times": {"this_property": ["Drawing of randomly displaced supercells: 1 s on 4 vCPUs (AMD EPYC).", "r²SCAN+U single point, 126 runs (spin-polarised): from 8 s (24 atoms, 18 k-points) to 17 s (40 atoms, 9 k-points) on 16 vCPUs, summing to 23 min.", "r²SCAN+U single point, 48 runs (spin-polarised): from 13 s (24 atoms, 9 k-points) to 28 s (32 atoms, 9 k-points) on 4 vCPUs (AMD EPYC), summing to 15 min.", "PBEsol+U single point, 2 runs (8 atoms, spin-polarised): 6 s (98 k-points) and 12 s (7×7×7 k-mesh) on 4 vCPUs (AMD EPYC).", "PBEsol+U relaxation (8 atoms, 98 k-points, spin-polarised, 7 steps): 13 s on 4 vCPUs (AMD EPYC).", "PBEsol+U single point with band energies, 2 runs (8 atoms, 7×7×7 k-mesh, spin-polarised): 13 s (bands at 10 k-points) and 20 s (bands at 93 k-points) on 4 vCPUs (AMD EPYC).", "PBEsol+U DFPT permittivity and Born charges with their ground state (8 atoms, 98 k-points, further k-points of its own for the field's response, spin-polarised): 14 s on 16 vCPUs (AMD EPYC).", "phono3py and FourPhonon, phonon Boltzmann transport with three-phonon scattering and randomly sampled four-phonon processes, after a fit of force constants to given forces (8 atoms, 1,089 three-phonon q-points): 3.6 min on 16 vCPUs (AMD EPYC).", "Together these used 8.3 vCPU-hours."]}}